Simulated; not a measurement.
{"formula": "CsMgCl3·6H2O", "space_group": "C2/c", "property": "elastic stiffness", "method": {"name": "r²SCAN, from the stresses under strains of about 1% with the atoms relaxed, at 0 K", "program": "dft", "known_error": "In our tests of r²SCAN on semiconductors and insulators without moments, the bulk modulus was typically 6% from the measured one (167 crystals), and the shear modulus 4%, mostly too high (57)."}, "notes": ["The constants are the independent ones, in Voigt's notation, with x along a and y in the plane of a and b.", "The first three moduli are a polycrystal's, as Hill's means of Reuss's and Voigt's bounds, and they give the sound speeds and the Debye temperature. The hydrostatic bulk modulus is a single crystal's, in the limit of zero pressure. The minimum conductivity is Cahill's estimate of what vibrations alone would carry in the same solid fully disordered, at high temperature, and isn't the crystal's.", "An elastically stable crystal can still have unstable vibrations.", "The remaining notes are on the crystal's structure and ground state.", "The gap in r²SCAN is typically 20 to 30% too narrow, by our tests."], "values": {"bulk_modulus_GPa": 18.3, "shear_modulus_GPa": 8.6, "young_modulus_GPa": 22.3, "poisson_ratio": 0.3, "elastically_stable": true, "elastic_constants_GPa": {"C11": 26.4, "C12": 14.2, "C13": 10.2, "C22": 32.7, "C23": 12.2, "C33": 33.1, "C44": 8.2, "C55": 6.8, "C66": 10.3, "C15": 0.4, "C25": -0.1, "C35": -1.0, "C46": 0.2}, "density_g_per_cm3": 2.0, "hydrostatic_bulk_modulus_GPa": 18.2, "bulk_modulus_bounds_GPa": [18.2, 18.4], "shear_modulus_bounds_GPa": [8.4, 8.8], "universal_anisotropy_index": 0.2, "bulk_over_shear_modulus": 2.12, "young_moduli_along_x_y_z_GPa": [19.3, 23.5, 27.2], "linear_compressibilities_along_x_y_z_per_TPa": [23.6, 13.6, 18.0], "longitudinal_sound_speed_km_per_s": 3.86, "transverse_sound_speed_km_per_s": 2.08, "mean_sound_speed_km_per_s": 2.32, "debye_temperature_K": 290, "minimum_lattice_thermal_conductivity_W_per_m_K": 0.79}, "structure": {"cell": {"a": 9.462, "b": 9.666, "c": 13.523, "beta": 90.35}, "sites": [["Cs", "4e", 0, 0.4818, 0.25], ["Mg", "4a", 0, 0, 0], ["O", "8f", 0.0842, 0.1887, 0.9623], ["O", "8f", 0.0971, 0.0107, 0.137], ["O", "8f", 0.1805, 0.093, 0.4441], ["H", "8f", 0.0519, 0.2814, 0.9793], ["H", "8f", 0.1244, 0.0708, 0.6748], ["H", "8f", 0.1404, 0.1997, 0.9027], ["H", "8f", 0.146, 0.0891, 0.1669], ["H", "8f", 0.1962, 0.1426, 0.3825], ["H", "8f", 0.2262, 0.4295, 0.5298], ["Cl", "4b", 0, 0.5, 0], ["Cl", "8f", 0.2331, 0.2487, 0.7547]], "relaxed_in": "r²SCAN", "starting_structure": "a measured one from the Crystallography Open Database"}, "ground_state": {"method": "r²SCAN", "program": "dft", "energy_above_hull_meV_per_atom": 0, "magnetic_order": "none"}, "notes_on_the_results": {"notes": ["The remaining notes are on the crystal's structure and ground state.", "The crystal's relaxation began in space group P1 with 46 atoms in the primitive cell, and ended within 0.03 Å of the higher symmetry of space group C2/c."]}, "run_times": {"this_property": ["r²SCAN relaxation in a fixed cell for the elastic constants, 13 runs (46 atoms, 36 k-points): from 22 s (1 step) to 64 s (6 steps) on 16 vCPUs (AMD EPYC), summing to 10 min."]}}